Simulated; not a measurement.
{"formula": "Sc6Ge2As3Te", "space_group": "C2/m", "property": "plasma frequency and Fermi velocity", "method": {"name": "r²SCAN", "program": "The DFT code and BoltzTraP2 26.3.1", "known_error": "In our tests on 28 metals, its plasma frequencies missed the measured ones by 13% in the median and were mostly too high, most of all in the magnets Fe and FeSn, at 1.7 and 2.6 times the measured."}, "notes": ["BoltzTraP2 interpolated the bands from 1897 irreducible k-points. The sums over the Fermi surface are at 300 K, without spin–orbit coupling. The plasma frequency is Drude's, unscreened. All electrons are taken to have one mean free path λ, which isn't calculated. Correlations that make electrons heavier are left out."], "structure": {"cell": {"a": 17.203, "b": 3.869, "c": 7.986, "beta": 103.88}, "sites": [["Sc", "4i", 0.1675, 0, 0.0881], ["Sc", "4i", 0.1744, 0, 0.5868], ["Sc", "4i", 0.4977, 0, 0.2289], ["Ge", "4i", 0.3328, 0, 0.1654], ["As", "2a", 0, 0, 0], ["As", "4i", 0.3366, 0, 0.666], ["Te", "2c", 0, 0, 0.5]], "relaxed_in": "r²SCAN", "starting_structure": "a calculated one from the Alexandria database"}, "values": {"plasma_frequency_eV": 2.78, "rms_fermi_velocity_1e5_m_per_s": 4.72, "resistivity_times_mean_free_path_1e-16_ohm_m2": 32.5, "lowest_plasma_frequency_eV": 2.38, "highest_plasma_frequency_eV": 3.34, "resistivity_times_mean_free_path_along_best_axis_1e-16_ohm_m2": 21.9, "resistivity_times_mean_free_path_along_worst_axis_1e-16_ohm_m2": 45.9}, "ground_state": {"method": "r²SCAN", "program": "dft", "energy_above_hull_meV_per_atom": 78, "magnetic_order": "none"}, "notes_on_the_results": {"notes": ["The plasma frequency is 3.34 eV along b, 2.52 at 21° from [101] and 2.38 at 20° from [10−1], with a root mean square of 2.78. On their own k-mesh, these sums have 0.28 states per eV and atom at the Fermi level.", "The resistivity times λ is 21.9 × 10⁻¹⁶ Ω m² along b, 40.5 at 15° from the normal to the ab plane and 45.9 at 15° from a, with a harmonic mean of 32.5."]}, "run_times": {"this_property": ["r²SCAN single point with band energies, 7 runs (12 atoms, 200 k-points): from 11 s (bands at 86 k-points) to 64 s (bands at 614 k-points) on 16 vCPUs, summing to 3.0 min.", "BoltzTraP2, band interpolation and Boltzmann transport, 4 runs (12 atoms, 6 bands): from 3 s (86 irreducible k-points) to 20 s (1,897 irreducible k-points) on 4 vCPUs (AMD EPYC), summing to 32 s.", "Together these used 50 vCPU-minutes."]}}